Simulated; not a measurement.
{"defect": "a vacancy of O", "passivant": "H and F", "place": "0.7 Å into the amorphous SiO₂ from interface 1, the Ga face, (0001), of GaN under SiO₂", "stack": "SiO₂ on the polar faces of GaN", "series": ["the passivants of one O vacancy (at O153, a vacancy of O) in a stack of SiO₂ on the polar faces of GaN, by the passivant"], "model": "The clean cell has 266 atoms and is 11.5 × 11.5 Å in the plane. It repeats 12 Å of GaN and 13 Å of amorphous SiO₂, with no vacuum. In the plane the GaN has r²SCAN's lattice constant (a = 3.184 Å). The film is one small, fully bonded network of about 2.3 g/cm³, which stands in for the glass. Interface 1 has 12 Ga–O bonds to the film. Interface 2 has seven N–Si and four N–Ga bonds to the film, with four Ga atoms in the film beside it. Both faces' bonding was chosen by counting electrons, to fill every bond and to offset the crystal's polarisation. The cell has one threefold Ga atom and three threefold O atoms. The cell is one of 48 networks that were annealed by switching bonds under a model of springs, with six H atoms on chosen sorts of site. The learned potential PET-MAD relaxed the lowest, and r²SCAN chose among eight for a low energy, a clean gap, a small field in the channel and a usual density. The cell was aged until 47 anneals and pushes with PET-MAD proposed nothing that r²SCAN put 0.01 eV lower. r²SCAN then relaxed its atoms and its period. A real interface has many local structures, and this is only one.", "method": "Plane-wave PAW DFT in our DFT code, with waves that fade out about a cutoff of 510 eV and end at 561, the one k-point (¼, ¼, ¼) and 0.01 eV of Gaussian smearing. The meta-GGA r²SCAN and the screened hybrid HSE06 each relaxed all the atoms, at a fixed lattice. The learned potential PET-MAD, which knows no charge, relaxed 58 starts of the bare defect and 60 with the passivant, and proposed their forms. Rough neutral single points, and then the relaxed states' orbitals, suggested which charges could be stable with the Fermi level between about -1.0 and 4.8 eV on HSE06's scale below. No charge past ±4 was tried, nor past ±2 in a cell that differs from the clean one only by an O atom or an added H. r²SCAN relaxed the likeliest forms, and any that were built by rule, with the charge +2, +1, 0, −1 or −2 when bare and +2, +1 or 0 with the passivant. In each charge that the bare defect or the passivated one held, it also relaxed any new form among the lowest two that another learned potential found from those forms and 32 or more distortions. For the bare and the passivated defect that search had two rounds, whose starts and forms are counted together, repeats included. The second had more and other distortions, and handed up to twice as many forms to r²SCAN. HSE06 relaxed the lowest of them, and further starts. Each charge's lowest state was then solved again with a free spin and a search for lower electronic states. A charge counts only if it stays at the defect, and its periodic images are removed by this study's own solution of Komsa and Pasquarello's model for layered dielectrics. The single points are only of the charges that HSE06 holds. So small a cell can't show a shallow level. A layer's band edges are calculated apart, in the same functional on a k-mesh, and lined up by the potential at its inner atoms. They are the bulk material's, and lack a thin layer's confinement, though a monolayer's are those of the lone sheet. A crystal's have r²SCAN's shift from spin–orbit coupling, which nothing else has, and a glass's lie in the tails of its bands. No energy has vibrations or temperature.", "known_errors": "Against 10 measured activation energies of H₂'s reaction with dangling bonds and of the H's loss, with zero-point terms, HSE06 was 0.35 eV off on average (16% of their size). That missed our marks, but beat predicting no change between like cases. The others' mean misses were: HISS 0.36 eV (17%), r²SCAN 0.39 eV (18%). At the Si and Ge of a channel, its barriers counted from H₂ in the gas were on average 0.33 eV too low (21%), and its energies to free an H atom 0.48 eV too high (18%). Some of the measured barriers count from H₂ dissolved in the oxide, which could move that first error by 0.1 eV (6%) either way. Those are all in Si, SiGe, SiC or SiO₂, and no other material's, passivant's or step's energy was checked. r²SCAN's anharmonic X–H stretches were on average 2.6% from 12 measured ones, some of them on free surfaces. That failed our check, as it did no better between like cases than predicting no change. Against 10 measured levels of dangling bonds at Si and SiC under SiO₂, HSE06 was 0.58 eV off on average (28% of the gap). That failed our check, as it did no better between like cases than predicting no change. On Si its +1/0 levels were on average 0.31 eV too low (28%), and its 0/−1 levels 0.13 eV too high (12%). On SiC those of a C adatom over a second-layer C, which may not be the measured centre, were 2.01 eV too high (62%). On the hollow site, which was tried afterwards, its +1/0 level was 0.43 eV too low (13%), and its 0/−1 level 0.92 eV too high (28%). Against 46 measured levels of main-group defects in bulk crystals, placed in the middle of such stacks' channels, HSE06 gave a value for 43, and was 0.13 eV off on average (7% of the gap). That missed our marks, but beat predicting no change between like cases. Against 24 measured levels of transition metals placed likewise, HSE06 was 0.18 eV off on average (13% of the gap). That passed our check. Against 9 measured levels in insulators, which are less surely assigned, HSE06 gave a value for 7, and was 0.54 eV off on average (8% of the insulator's calculated gap), mostly too low. That missed our marks, but beat predicting no change between like cases. Against 36 measured valence offsets at insulators, HSE06 was 0.73 eV off on average (36% of their size), mostly too low. That missed our marks, but beat predicting no change between like cases. HSE06's isotropic hyperfine couplings were a median of 22% from 9 measured ones. That missed our marks, but beat predicting no change between like cases. This stack's HSE06 barrier for holes from GaN into amorphous SiO₂, at its (0001) face, is 1.16 eV (53%) under the median of 4 laboratories' measurements, which span 1.4 eV. This stack's HSE06 barrier for holes from GaN into amorphous SiO₂, at its (000-1) face, is 1.60 eV (60%) under the median of 2 laboratories' measurements, which span 1.1 eV. This stack's HSE06 barrier for electrons from GaN into amorphous SiO₂, at its (0001) face, is 0.31 eV (11%) over one laboratory's measurement. This stack's HSE06 barrier for electrons from GaN into amorphous SiO₂, at its (000-1) face, is 1.10 eV (52%) over one laboratory's measurement. A 4×4 k-mesh moved r²SCAN's formation energies of seven defects by up to 0.03 eV (about 1%) in a stack on Si that is 12 Å wide, and a Si vacancy's by 0.18 eV (about 5%) in one of 11 Å. The search for forms had one round unless the method says two, and it can miss a lower one, above all in a glass. After one round, a harder search put some charge over 0.1 eV lower in r²SCAN in 18 of 70 random defects, by 0.55 eV on average (19% of those formation energies) and up to 1.3. After two, a third round did so in 8 of 50 others, by 0.47 eV on average (23% of those formation energies) and up to 1.0. A state with fewer than two unpaired electrons had our DFT code's light search for lower electronic states, and its standard one lowered none of 180 such states. In 139 defects, VASP's r²SCAN levels on the same structures differed by 0.02 eV on average (0.8% of the first layer's HSE06 gap). In 73 cases drawn at random, a wider search from another seed found a passivated form over 0.1 eV lower in r²SCAN for 21, by up to 3.44 eV (74% of its binding energy). In 69 cases, VASP's r²SCAN binding energy on the same structures differed by 0.03 eV on average (0.5%).", "notes": ["Bare: In HSE06 these atoms have left their sites in the clean stack, by up to 2.9 Å: in charge −2, O243. The energies and levels of such a charge include that rearrangement.", "Bare: The defect may have further levels in its own layer's wider gap, since a charge whose orbital lies in the bands of GaN can't be kept on it here.", "Bare: At a level outside the gap of GaN, one of the two charges would in time give its carrier to those bands. It stays at the defect here, since this thin cell's gap is wider or its own atoms hold it.", "With the passivant: The defect may have further levels in its own layer's wider gap, since a charge whose orbital lies in the bands of GaN can't be kept on it here."], "conventions": "Edges, levels and orbitals count from each functional's own valence edge of GaN, where that layer comes nearest to the bare defect. A built-in field makes that edge vary with depth, which moves any energy that changes the charge. A binding energy is what it takes to remove the passivant, and a reaction energy is negative where passivation gives energy off. An energy at an edge or at mid-gap has the Fermi level there in GaN, and each defect in its lowest held charge. Atoms keep their numbers in the clean stack, added ones follow those, and z runs across the layers. Each near atom is at its periodic image nearest the defect, so a bond may cross the cell's edge. An IAO charge is an atom's charge in our DFT code's intrinsic atomic orbitals.", "band_edges_eV": {"HSE06": {"GaN": {"valence": 0.0, "conduction": 3.21}, "amorphous SiO₂": {"valence": -1.04, "conduction": 6.43}}, "HISS": {"GaN": {"valence": 0.0, "conduction": 4.06}, "amorphous SiO₂": {"valence": -1.33, "conduction": 7.21}}, "TASK": {"GaN": {"valence": 0.0, "conduction": 3.11}, "amorphous SiO₂": {"valence": -0.92, "conduction": 7.58}}, "r²SCAN": {"GaN": {"valence": 0.0, "conduction": 2.36}, "amorphous SiO₂": {"valence": -0.76, "conduction": 5.6}}, "G₀W₀ from HSE06, in the bulk crystal, on HSE06's scale, with no like correction to the defect's levels": {"known_error": "G₀W₀'s edges aren't shown to be better than the hybrids'. It has no vertex terms or vibrations, its gap of Si is 1.41 eV, or 26% over the 1.12 measured at room temperature, and a start from r²SCAN made seven crystals' gaps 6 to 15% narrower.", "GaN": {"valence": -0.8, "conduction": 3.11}}}, "binding_energy_eV": {"against a free H atom and a free F atom": {"with both in charge +2": {"HSE06": 8.96, "HISS": 9.19, "r²SCAN": 9.19}, "with both in charge +1": {"HSE06": 8.42, "HISS": 8.68, "r²SCAN": 8.68}, "with both in charge 0": {"HSE06": 8.63, "HISS": 8.95, "r²SCAN": 9.0}, "at the valence edge": {"HSE06": 8.96, "HISS": 9.19, "r²SCAN": 9.19}, "at mid-gap": {"HSE06": 8.96, "HISS": 9.19, "r²SCAN": 9.17}, "at the conduction edge": {"HSE06": 8.63, "HISS": 8.76, "r²SCAN": 9.0}}}, "reaction_energy_at_mid-gap_eV": {"exchanging atoms with H₂ molecules and F₂ molecules": {"HSE06": -5.92, "HISS": -6.28, "r²SCAN": -5.98}, "from HF": {"HSE06": -3.02, "HISS": -3.24, "r²SCAN": -3.17}}, "effect on the gap of GaN": {"bare, it has a deep level in the gap; with the passivant, it has a deep level in the gap": ["HSE06", "HISS", "TASK", "r²SCAN"]}, "lowest_held_charges_as_the_Fermi_level_rises_through_that_gap": {"bare": {"HSE06": ["+2", "0"], "HISS": ["+2", "0", "−1"], "TASK": ["+2", "0", "−1"], "r²SCAN": ["+2", "0"]}, "passivated": {"HSE06": ["+2", "0"], "HISS": ["+2", "0"], "TASK": ["+2", "0"], "r²SCAN": ["+2", "0"]}}, "charge_transition_levels_eV": {"bare": {"+2/+1, which are never the lowest together in HSE06": {"HSE06": 2.02, "HISS": 2.51, "TASK": 1.56, "r²SCAN": 1.37}, "+2/0": {"HSE06": 1.76, "HISS": 2.23, "TASK": 1.3, "r²SCAN": 1.18}, "+1/0, which are never the lowest together in HSE06": {"HSE06": 1.5, "HISS": 1.96, "TASK": 1.03, "r²SCAN": 0.98}, "0/−1": {"HSE06": 3.36, "HISS": 3.87, "TASK": 2.76, "r²SCAN": 2.66}, "−1/−2": {"HSE06": 3.87, "HISS": 4.37, "TASK": 3.6, "r²SCAN": 3.31}}, "passivated": {"+2/+1, which are never the lowest together in HSE06": {"HSE06": 2.56, "HISS": 3.02, "TASK": 1.95, "r²SCAN": 1.88}, "+2/0": {"HSE06": 1.93, "HISS": 2.35, "TASK": 1.15, "r²SCAN": 1.27}, "+1/0, which are never the lowest together in HSE06": {"HSE06": 1.29, "HISS": 1.68, "TASK": 0.35, "r²SCAN": 0.66}}}, "agreement_of_the_functionals": {"spread_of_the_binding_energy_at_mid-gap": "0.23 eV, or 3% of HSE06's binding energy", "all_give_the_reaction_with_the_elements_one_sign": true}, "bare_at_mid-gap_in_HSE06": [{"charge": "+2", "net_spin_moment_mu_B": 0, "atoms": [{"atom": "Si185", "bonds_angstrom": {"O238": 1.542, "O228": 1.568, "O243": 1.57}, "bond_angles_degrees": [117.0, 119.6, 121.8], "iao_charge": 1.84, "iao_charge_in_the_clean_stack": 1.78}, {"atom": "Ga150", "bonds_angstrom": {"N134": 1.866, "N135": 1.879, "N129": 1.894}, "bond_angles_degrees": [114.9, 119.3, 120.8], "iao_charge": 0.94, "iao_charge_in_the_clean_stack": 0.95}, {"atom": "Ga136", "bonds_angstrom": {"N122": 1.868, "N121": 1.886, "N129": 1.892}, "bond_angles_degrees": [116.6, 117.2, 122.1], "iao_charge": 0.96, "iao_charge_in_the_clean_stack": 0.96}], "distances_across_the_defect_angstrom": {"Ga150–Ga136": 3.26, "Si185–Ga150": 3.88, "Si185–Ga136": 4.38}, "largest_move_of_a_host_atom_angstrom": {"within 5 Å": 0.76, "beyond": 0.15}, "localised_orbitals": [{"eV": 2.89, "spin": "both", "filling": 0.0, "share_on_the_near_atoms": 0.46, "largest_shares": {"Ga150": 0.09, "Ga136": 0.09, "N129": 0.05, "N135": 0.04}}, {"eV": 3.55, "spin": "both", "filling": 0.0, "share_on_the_near_atoms": 0.48, "largest_shares": {"Ga136": 0.11, "Ga150": 0.1, "Ga144": 0.06, "N129": 0.05}}, {"eV": 3.75, "spin": "both", "filling": 0.0, "share_on_the_near_atoms": 0.54, "largest_shares": {"Ga150": 0.16, "Ga136": 0.15, "Ga144": 0.1, "N129": 0.04}}], "included_correction_for_periodic_images_eV": 0.52}], "passivated_in_HSE06": [{"charge": "+2", "net_spin_moment_mu_B": 0, "atoms": [{"atom": "H267", "bonds_angstrom": {"O261": 0.974}, "iao_charge": 0.4}, {"atom": "F268", "bonds_angstrom": {"Si185": 1.669, "Ga150": 2.162}, "bond_angles_degrees": [118.0], "iao_charge": -0.48}, {"atom": "Si185", "bonds_angstrom": {"O238": 1.582, "O228": 1.59, "O243": 1.608, "F268": 1.669}, "bond_angles_degrees": [98.4, 104.8, 106.5, 113.3, 113.8, 117.6], "iao_charge": 1.86, "iao_charge_in_the_clean_stack": 1.78}, {"atom": "Ga150", "bonds_angstrom": {"N135": 1.891, "N129": 1.901, "N134": 1.906, "F268": 2.162}, "bond_angles_degrees": [85.2, 96.6, 111.3, 115.3, 119.9, 125.4], "iao_charge": 0.97, "iao_charge_in_the_clean_stack": 0.95}, {"atom": "Ga136", "bonds_angstrom": {"N122": 1.871, "N129": 1.883, "N121": 1.892}, "bond_angles_degrees": [116.1, 117.2, 121.8], "iao_charge": 0.96, "iao_charge_in_the_clean_stack": 0.96}], "distances_across_the_defect_angstrom": {"Ga150–Ga136": 3.18, "Si185–Ga150": 3.29, "Si185–Ga136": 4.02}, "new_bonds_angstrom": {"Ga150–F268": 2.16, "Si185–F268": 1.67, "O261–H267": 0.97}, "largest_move_of_a_host_atom_angstrom": {"within 5 Å": 0.39, "beyond": 0.12}, "included_correction_for_periodic_images_eV": 0.52, "near_atoms_angstrom": {"F268": [-0.52, -0.71, 0.13], "Si185": [-1.55, 0.19, 1.08], "O228": [-0.63, 0.98, 2.11], "Ga136": [0.91, 1.04, -1.99], "N129": [-0.85, 0.48, -2.34], "Ga150": [-1.22, -1.31, -1.83], "O238": [-2.3, 1.15, 0.07], "N121": [2.27, -0.27, -2.1], "O243": [-2.46, -1.0, 1.65], "Ga142": [1.86, -2.12, -1.47], "O154": [2.12, -2.39, 0.3], "Ga145": [-2.22, 1.73, -1.67], "N135": [0.07, -2.66, -2.12], "Si189": [-0.31, 2.52, 2.59], "O226": [1.25, 2.79, 2.33], "N122": [1.27, 2.85, -2.25], "O242": [-1.05, 3.53, 1.57], "N134": [-3.01, -1.8, -2.26], "Si204": [-3.74, -1.88, 1.18], "H156": [3.06, 3.22, -0.08], "O261": [-4.52, -0.82, 0.09], "Ga138": [3.08, 3.36, -1.6], "H267": [-5.0, -0.09, 0.51]}}, {"charge": "+1", "net_spin_moment_mu_B": 1, "atoms": [{"atom": "H267", "bonds_angstrom": {"O261": 0.976}, "iao_charge": 0.4}, {"atom": "F268", "bonds_angstrom": {"Si185": 1.667, "Ga150": 2.123}, "bond_angles_degrees": [120.0], "iao_charge": -0.47}, {"atom": "Si185", "bonds_angstrom": {"O238": 1.579, "O228": 1.594, "O243": 1.612, "F268": 1.667}, "bond_angles_degrees": [96.7, 106.4, 108.7, 113.2, 113.6, 116.2], "iao_charge": 1.85, "iao_charge_in_the_clean_stack": 1.78}, {"atom": "Ga150", "bonds_angstrom": {"N129": 1.886, "N135": 1.899, "N134": 1.918, "F268": 2.123}, "bond_angles_degrees": [89.3, 97.0, 112.6, 113.9, 120.1, 121.3], "iao_charge": 0.96, "iao_charge_in_the_clean_stack": 0.95}, {"atom": "Ga136", "bonds_angstrom": {"N122": 1.975, "N129": 2.007, "N121": 2.02}, "bond_angles_degrees": [104.8, 106.0, 111.2], "iao_charge": 0.6, "iao_charge_in_the_clean_stack": 0.96}], "distances_across_the_defect_angstrom": {"Ga150–Ga136": 3.2, "Si185–Ga150": 3.29, "Si185–Ga136": 3.71}, "new_bonds_angstrom": {"Ga150–F268": 2.12, "Si185–F268": 1.67, "O261–H267": 0.98}, "largest_move_of_a_host_atom_angstrom": {"within 5 Å": 0.46, "beyond": 0.12}, "hirshfeld_spins": {"Ga136": 0.53, "N122": 0.08}, "hyperfine_couplings_MHz": [{"atom": "Ga136", "isotope": "Ga-69", "isotropic": 3232.8, "principal_values": [3133.8, 3135.7, 3428.8]}, {"atom": "F268", "isotope": "F-19", "isotropic": 107.8, "principal_values": [87.8, 88.0, 147.5]}, {"atom": "N121", "isotope": "N-14", "isotropic": 42.2, "principal_values": [38.8, 39.0, 48.7]}, {"atom": "N122", "isotope": "N-14", "isotropic": 40.0, "principal_values": [35.9, 36.0, 48.0]}], "localised_orbitals": [{"eV": 1.71, "spin": "up", "filling": 1.0, "share_on_the_near_atoms": 0.65, "largest_shares": {"Ga136": 0.5, "N122": 0.09, "N121": 0.08}}, {"eV": 3.97, "spin": "down", "filling": 0.0, "share_on_the_near_atoms": 0.38, "largest_shares": {"Ga136": 0.26, "Ga144": 0.1, "N122": 0.04, "N121": 0.04}}], "included_correction_for_periodic_images_eV": 0.16}, {"charge": "0", "net_spin_moment_mu_B": 0, "atoms": [{"atom": "H267", "bonds_angstrom": {"Ga136": 1.546}, "iao_charge": -0.12}, {"atom": "F268", "bonds_angstrom": {"Si185": 1.68, "Ga150": 2.075}, "bond_angles_degrees": [120.0], "iao_charge": -0.47}, {"atom": "Si185", "bonds_angstrom": {"O238": 1.579, "O243": 1.598, "O228": 1.601, "F268": 1.68}, "bond_angles_degrees": [96.8, 105.4, 108.4, 112.5, 115.3, 116.3], "iao_charge": 1.85, "iao_charge_in_the_clean_stack": 1.78}, {"atom": "Ga150", "bonds_angstrom": {"N129": 1.897, "N135": 1.91, "N134": 1.911, "F268": 2.075}, "bond_angles_degrees": [90.4, 97.3, 112.8, 114.0, 118.6, 121.1], "iao_charge": 0.96, "iao_charge_in_the_clean_stack": 0.95}, {"atom": "Ga136", "bonds_angstrom": {"H267": 1.546, "N122": 1.968, "N129": 1.987, "N121": 2.0}, "bond_angles_degrees": [105.7, 105.8, 108.4, 110.8, 111.2, 114.8], "iao_charge": 0.66, "iao_charge_in_the_clean_stack": 0.96}], "distances_across_the_defect_angstrom": {"Ga150–Ga136": 3.2, "Si185–Ga150": 3.26, "Si185–Ga136": 3.77}, "new_bonds_angstrom": {"Ga136–H267": 1.55, "Ga150–F268": 2.08, "Si185–F268": 1.68}, "largest_move_of_a_host_atom_angstrom": {"within 5 Å": 0.48, "beyond": 0.19}, "included_correction_for_periodic_images_eV": 0.0}], "hydrogen's_vibrations_in_r²SCAN": {"charge": "+2", "stretches_with_only_that_bond's_atoms_moving_per_cm": [{"bond": "O261–H267", "length_angstrom": 0.977, "with_H": {"harmonic": 3516, "anharmonic_fundamental": 3291}, "with_D": {"harmonic": 2560, "anharmonic_fundamental": 2440}}]}, "higher_forms_with_the_passivant": {"charge +2": {"HSE06": [{"eV_higher": 0.16, "net_spin_moment_mu_B": 0, "new_bonds_angstrom": {"Ga150–F268": 2.19, "O151–H267": 1.06, "Si185–F268": 1.68}, "broken_bonds_angstrom": {"Ga137–O151": 2.69}}], "r²SCAN": [{"eV_higher": 0.19, "net_spin_moment_mu_B": 0, "new_bonds_angstrom": {"Ga150–F268": 2.16, "O151–H267": 1.09, "Si185–F268": 1.69, "O261–H267": 1.37}, "broken_bonds_angstrom": {"Ga137–O151": 2.61}}, {"eV_higher": 0.39, "net_spin_moment_mu_B": 0, "new_bonds_angstrom": {"Si185–F268": 1.62, "O238–H267": 1.0}}, {"eV_higher": 1.3, "net_spin_moment_mu_B": 0, "new_bonds_angstrom": {"N129–H267": 1.01, "Ga145–O247": 2.03, "Ga150–F268": 2.1, "Si185–F268": 1.68}, "broken_bonds_angstrom": {"N129–Ga145": 3.16}}]}, "charge +1": {"HSE06": [{"eV_higher": 0.09, "net_spin_moment_mu_B": 1, "new_bonds_angstrom": {"Ga150–F268": 2.08, "O151–H267": 1.06, "Si185–F268": 1.68}, "broken_bonds_angstrom": {"Ga140–O151": 2.91}}], "r²SCAN": [{"eV_higher": 0.11, "net_spin_moment_mu_B": 1, "new_bonds_angstrom": {"Ga150–F268": 2.07, "O151–H267": 1.08, "Si185–F268": 1.68, "O261–H267": 1.37}, "broken_bonds_angstrom": {"Ga140–O151": 2.86}}, {"eV_higher": 0.18, "net_spin_moment_mu_B": 1, "new_bonds_angstrom": {"Ga150–F268": 2.11, "O151–H267": 1.08, "Si185–F268": 1.68, "O261–H267": 1.37}, "broken_bonds_angstrom": {"Ga137–O151": 2.61}}, {"eV_higher": 0.35, "net_spin_moment_mu_B": 1, "new_bonds_angstrom": {"Ga150–F268": 2.21, "Si185–F268": 1.63, "O238–H267": 1.0}}]}, "charge 0": {"r²SCAN": [{"eV_higher": 0.74, "net_spin_moment_mu_B": 0, "new_bonds_angstrom": {"Ga136–F268": 1.78, "Ga150–H267": 1.82, "Si185–H267": 1.61}}, {"eV_higher": 0.84, "net_spin_moment_mu_B": 0, "new_bonds_angstrom": {"Ga136–H267": 1.54, "Si185–F268": 1.58}}, {"eV_higher": 1.28, "net_spin_moment_mu_B": 0, "new_bonds_angstrom": {"Ga149–F268": 1.76, "Ga150–H267": 1.81, "Si185–H267": 1.61}, "broken_bonds_angstrom": {"Ga149–O152": 3.25}}, {"eV_higher": 1.83, "net_spin_moment_mu_B": 0, "new_bonds_angstrom": {"Ga150–F268": 2.1, "Si185–F268": 1.67, "O261–H267": 0.98}}, {"eV_higher": 2.09, "net_spin_moment_mu_B": 0, "new_bonds_angstrom": {"Ga150–F268": 2.14, "Si185–F268": 1.63, "O238–H267": 1.0}, "broken_bonds_angstrom": {"Ga149–O152": 3.01}}, {"eV_higher": 2.83, "net_spin_moment_mu_B": 0, "new_bonds_angstrom": {"N129–H267": 1.01, "Ga145–O247": 2.04, "Ga150–F268": 2.05, "Si185–F268": 1.67}, "broken_bonds_angstrom": {"N129–Ga145": 3.06, "Ga149–O152": 3.04}}]}}, "run_times": ["r²SCAN relaxation in our DFT code, 34 runs (265 to 266 atoms): 59 to 663 s each on 16 vCPUs (AMD EPYC, Intel Xeon).", "search of the defect's forms with the learned potential PET-MAD, 4 runs (265 to 267 atoms): 173 to 288 s each on 16 vCPUs (Intel Xeon).", "r²SCAN single point with a search for lower states in our DFT code, 6 runs (265 to 266 atoms): 203 to 490 s each on 16 vCPUs (AMD EPYC, Intel Xeon).", "r²SCAN rough single points on the proposed forms in our DFT code, 7 runs (265 to 267 atoms): 100 to 254 s each on 16 vCPUs (AMD EPYC, AMD EPYC 9755, Intel Xeon 6975P-C, Intel Xeon Platinum 8488C).", "relaxations with a learned potential, and not DFT, 16 runs (265 to 267 atoms): 5 to 22 s each on one shared H100.", "HSE06 relaxation in our DFT code, 2 runs (265 to 266 atoms): 371 to 668 s each on 16 vCPUs (AMD EPYC, Intel Xeon).", "HSE06 single point with a search for lower states in our DFT code, 3 runs (265 to 266 atoms): 36 to 57 s each on one H200.", "HSE06 relaxation in our DFT code, 6 runs (265 atoms): 15 to 31 s each on one H200.", "HSE06 single point with a search for lower states in our DFT code, 3 runs (265 atoms): 1,011 to 2,597 s each on 32 vCPUs (Intel Xeon).", "HISS single point with a search for lower states in our DFT code, 6 runs (265 to 266 atoms): 51 to 100 s each on one H200.", "TASK single point with a search for lower states in our DFT code, 6 runs (265 to 266 atoms): 142 to 506 s each on 16 vCPUs (AMD EPYC, Intel Xeon).", "r²SCAN relaxation in our DFT code, 21 runs (267 atoms): 12 to 19 s each on one H100.", "r²SCAN single point with a search for lower states in our DFT code, 3 runs (267 atoms): 16 to 17 s each on one H100.", "HSE06 relaxation in our DFT code, 5 runs (267 atoms): 18 to 39 s each on one H100.", "HSE06 single point with a search for lower states in our DFT code, 3 runs (267 atoms): 41 to 44 s each on one H100.", "HISS single point with a search for lower states in our DFT code, 3 runs (267 atoms): 56 to 57 s each on one H100.", "TASK single point with a search for lower states in our DFT code, 3 runs (267 atoms): 14 to 18 s each on one H100.", "r²SCAN displacements of hydrogen in our DFT code (267 atoms): 463 s on 16 vCPUs (Intel Xeon 6975P-C)."]}